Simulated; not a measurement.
{"formula": "Hg2NiTeO6", "space_group": "R-3", "property": "altermagnetism and spin splitting", "method": {"name": "r²SCAN+U (U = 2.4 eV on Ni)", "program": "dft", "known_error": "Its classing of a given order agreed with a second analysis for all 137 antiferromagnets in our tests, so it is as sure as the calculated order and structure."}, "notes": ["These values belong to the calculated collinear order, which may well not be the real one, and another order would have others.", "The values leave out spin–orbit coupling.", "The remaining notes are on the crystal's structure and ground state.", "In our tests on oxides of divalent Mn or Ni, the gap in r²SCAN with a U was mostly too narrow, by up to 1.8 eV.", "r²SCAN+U can choose the wrong magnetic order, or give one to a crystal that really has none."], "values": {"is_altermagnet": false, "largest_spin_moment_within_a_sphere_μB": 1.73}, "structure": {"cell": {"a": 5.495, "c": 13.645}, "sites": [["Hg", "6c", 0, 0, 0.25], ["Ni", "3a", 0, 0, 0], ["Te", "3b", 0, 0, 0.5], ["O", "18f", 0.0171, 0.4135, 0.2481]], "relaxed_in": "r²SCAN+U (U = 2.4 eV on Ni)", "starting_structure": "a calculated one from the Alexandria database"}, "ground_state": {"method": "r²SCAN+U", "program": "dft", "energy_above_hull_meV_per_atom": 39, "magnetic_order": "antiferromagnetic"}, "notes_on_the_results": {"notes": ["In the calculated order, spins are opposed in 2/3 of the Ni–Ni pairs at 5.49 Å and in 2/3 at 5.55 Å. The real crystal's pattern can be another.", "It isn't an altermagnet, since a translation takes one spin's atoms to the other's, which makes the two spins' bands the same at every k-point. None of the orders that were searched is one."]}}